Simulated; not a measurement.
{"material": "Nb on BAs(001)", "family": "semiconductors under one contact", "design": {"semiconductor": "BAs", "face": "(001)", "contact": "Nb"}, "name": "Nb on BAs(001)", "semiconductor": "BAs", "semiconductor_face": "(001)", "contact": "Nb", "contact_structure": "bcc", "contact_space_group": "Im-3m", "spin": "none, so any magnetic order is left out", "terminating_element": null, "segregated_element": null, "method": "Periodic cells of alternating semiconductor and contact, each with two interfaces and its own orientation of the contact, which takes the strain. The learned potential PET-MAD chose each cell's endings and arrangement. Our DFT code then relaxed all but the semiconductor's middle in r²SCAN (PAW, 480 eV). A barrier joins r²SCAN's Fermi level to the bulk's HSE06 band edges through the electrostatic potential in that middle, with spin–orbit coupling in the valence edge. It and the interface energy are means of the cell's two interfaces. The interface energy is against the bulk semiconductor and the strained contact, whose strain energy is the learned potential's, at the chemical potentials given, and against the pure element for any added atoms. A relaxation has settled once its forces are under 0.12 eV/Å and the next step promises under 0.03 eV, or once they are under 0.35 eV/Å and two steps have gained under 0.03 eV.", "check_against_measurements": {"summary": "The calculated electron barriers were compared with 84 published values, for cleanly laid metals and a few silicides on 16 semiconductors, and their difference between two semiconductors under one contact was 0.42 eV off (root mean square), or 0.38 eV without two partly finished cases. Diamond, SiC, GaN and ZnO were then set aside, as their barriers had been 0.6 to 1.2 eV off in separate checks of changing the contact, and on the other eleven it was 0.30 eV off, against 0.58 eV for predicting none, with barriers that were 0.16 eV too low on average, and nearly 0.4 eV on ZnS, ZnTe and CdTe. The difference between two contacts on one III–V crystal was worse than predicting none, and so was that between two nitrides or other such compounds on Si or Ge. On Ge, counting a later comparison, six of the seven contacts that were calculated under 0.35 eV measure 0.49 to 0.60. The ordered alloys, InAs, GaSb, AlSb, AlP, BP, BAs, BeTe, CdSe, the polar faces of CdS, compound contacts on any of these but Si and Ge, hole barriers, interface energies and the effect of changing the face are unchecked.", "properties": {"electron barrier": {"bar": "missed, with an error in a change of 0.42 eV, against a bar of 0.40 and 1.50 for predicting no change, once two partly finished cases are counted", "least_change_taken_as_resolved": "0.45 eV"}}, "failed": {"a barrier's change between two contacts on one III–V crystal": "an error in a change of 0.22 eV, against a bar of 0.40 and 0.17 for predicting no change", "a barrier's change between two nitrides or other such compounds on Si or Ge": "an error in a change of 0.36 eV, against a bar of 0.40 and 0.26 for predicting no change"}}, "notes": ["arsenic's chemical potential is against its layers as r²SCAN relaxed them, which lie much further apart than in grey arsenic", "every interface is clean and at 0 K; the search lets the outer 3 to 4 Å of each crystal mix, which for a reactive metal can take up most or all of the contact, as that may be only 11 Å thick", "the search is short and can miss the lowest arrangement, and the barriers have no image lowering or band bending", "the k-mesh is shifted to leave out the zone's centre, so states at a band's very edge aren't sampled; a negative barrier means that the Fermi level lies in the band, and its size is rough", "VASP supplied the band edges' small steps from the k-mesh to the true extrema, and the spin–orbit shift"], "caution": "Some of these results are doubtful; see the notes after them.", "electron_barrier_eV": 0.81, "hole_barrier_eV": 0.95, "hse06_band_gap_eV": 1.76, "interface_energy_J_per_m2": 0.16, "values_are": "means over the cells", "cells_without_a_result": 0, "barrier_standard_error_eV": 0.31, "barrier_standard_error_is": "from these cells' scatter", "chemical_potentials_against_the_elements_eV": {"B": -0.1, "As": -0.1, "Nb": 0.0}, "cells": [{"contact_face": "(100)", "contact_strains_percent": [2.5, 2.5], "area_angstrom2": 57.3, "formula": "As49B49Nb44", "electron_barrier_eV": 1.12, "hole_barrier_eV": 0.64, "interface_energy_J_per_m2": 0.07, "rough_electron_barriers_at_the_semiconductors_upper_and_lower_faces_from_the_field_in_its_middle_eV": [1.69, 0.55], "k_mesh": [4, 4, 1], "largest_force_eV_per_angstrom": 0.05, "relaxation_settled": true, "thickest_mixed_layer_angstrom": 2.1, "contact_atoms": 44, "contact_atoms_over_3.6_angstrom_from_the_semiconductors": 21, "structure_from_the_learned_potential": {"lattice_angstrom": [[3.384, 6.769, 0.0], [-6.769, 3.384, 0.0], [-2.563, -0.193, 37.657]], "species": ["Nb", "Nb", "Nb", "Nb", "Nb", "Nb", "Nb", "Nb", "Nb", "Nb", "Nb", "Nb", "Nb", "Nb", "Nb", "B", "B", "B", "B", "Nb", "As", "Nb", "As", "As", "As", "As", "B", "B", "B", "B", "B", "As", "As", "As", "As", "As", "B", "B", "B", "B", "B", "As", "As", "As", "As", "As", "B", "B", "B", "B", "B", "As", "As", "As", "As", "As", "B", "B", "B", "B", "B", "As", "As", "As", "As", "As", "B", "B", "B", "B", "B", "As", "As", "As", "As", "As", "B", "B", "B", "B", "B", "As", "As", "As", "As", "As", "B", "B", "B", "B", "B", "As", "As", "As", "As", "As", "B", "B", "B", "B", "B", "As", "As", "As", "As", "As", "B", "B", "Nb", "Nb", "B", "B", "As", "As", "As", "As", "B", "Nb", "Nb", "Nb", "Nb", "Nb", "Nb", "Nb", "Nb", "Nb", "Nb", "Nb", "Nb", "Nb", "Nb", "Nb", "Nb", "Nb", "Nb", "Nb", "Nb", "Nb", "Nb", "Nb", "Nb", "Nb"], "cartesian_positions_angstrom": [[-0.987, 5.541, -14.816], [-2.968, 8.282, -14.813], [-1.606, 0.89, -14.773], [1.05, 2.847, -14.752], [-3.654, 3.555, -14.743], [1.459, 5.234, -13.372], [-0.583, 7.975, -13.267], [-3.37, 5.901, -13.186], [-6.035, 3.918, -13.167], [-1.287, 3.17, -13.046], [-0.881, 5.634, -11.658], [-1.595, 0.812, -11.491], [-2.961, 8.282, -11.437], [-3.776, 3.544, -11.302], [1.068, 2.96, -11.311], [1.501, 5.298, -11.169], [-0.65, 7.859, -10.988], [-6.066, 3.88, -10.876], [-3.203, 5.949, -10.871], [-1.533, 3.58, -9.498], [0.551, 5.029, -9.42], [-1.63, 6.623, -9.204], [0.06, 1.556, -9.145], [-3.397, 1.821, -9.098], [-3.669, 5.052, -9.045], [-3.259, 8.565, -8.895], [-1.662, 1.668, -7.905], [1.818, 5.083, -7.812], [-5.181, 5.058, -7.746], [-1.639, 8.538, -7.731], [-1.892, 5.008, -7.721], [1.69, 6.772, -6.639], [1.666, 3.398, -6.615], [-1.688, 3.346, -6.575], [-5.058, 3.403, -6.526], [-1.685, 6.766, -6.51], [0.032, 6.759, -5.383], [-3.388, 3.378, -5.353], [-3.422, 6.77, -5.384], [-6.785, 3.391, -5.392], [0.015, 3.401, -5.388], [-3.382, 1.685, -4.18], [-3.378, 5.081, -4.182], [-3.397, 8.469, -4.19], [-0.002, 1.696, -4.194], [0.007, 5.075, -4.184], [1.692, 5.077, -2.992], [-1.692, 1.692, -2.992], [-1.692, 5.077, -2.992], [-1.692, 8.461, -2.992], [-5.077, 5.077, -2.992], [1.692, 6.769, -1.795], [-1.692, 3.384, -1.795], [-1.692, 6.769, -1.795], [-5.077, 3.384, -1.795], [1.692, 3.384, -1.795], [-3.384, 6.769, -0.598], [-6.769, 3.384, -0.598], [0.0, 3.384, -0.598], [0.0, 6.769, -0.598], [-3.384, 3.384, -0.598], [-3.384, 8.461, 0.598], [0.0, 1.692, 0.598], [0.0, 5.077, 0.598], [-3.384, 1.692, 0.598], [-3.384, 5.077, 0.598], [-1.692, 5.077, 1.795], [-1.692, 8.461, 1.795], [-5.077, 5.077, 1.795], [1.692, 5.077, 1.795], [-1.692, 1.692, 1.795], [-1.692, 6.769, 2.992], [-5.077, 3.384, 2.992], [-5.077, 6.769, 2.992], [1.692, 6.769, 2.992], [-1.692, 3.384, 2.992], [-0.003, 3.387, 4.193], [0.001, 6.769, 4.184], [-3.385, 3.379, 4.193], [-3.386, 6.759, 4.184], [-3.384, 10.158, 4.184], [-0.005, 5.088, 5.386], [-3.38, 1.683, 5.388], [-3.381, 5.071, 5.392], [-3.385, 8.458, 5.361], [-0.006, 1.693, 5.393], [-1.702, 8.424, 6.553], [1.702, 5.097, 6.554], [-5.079, 5.077, 6.584], [-1.695, 1.695, 6.609], [-1.693, 5.072, 6.604], [-5.078, 3.33, 7.719], [1.681, 3.435, 7.744], [1.692, 6.761, 7.794], [-1.719, 6.764, 7.81], [-1.666, 3.391, 7.822], [-3.402, 3.38, 8.934], [-6.727, 3.374, 8.952], [-0.022, 6.708, 8.979], [-3.45, 6.8, 8.992], [0.06, 3.418, 9.017], [-3.789, 5.087, 10.102], [0.402, 1.686, 10.124], [-3.285, 1.651, 10.159], [-3.455, 8.499, 10.265], [-0.143, 5.074, 10.31], [-1.632, 8.665, 11.157], [1.572, 5.556, 11.422], [-2.489, 3.758, 12.0], [-1.26, 1.259, 12.121], [-4.659, 2.406, 12.642], [-0.498, 3.346, 12.918], [1.216, 4.681, 13.346], [-0.785, 7.348, 13.574], [-3.606, 5.409, 13.593], [-6.297, 3.334, 13.624], [-1.577, 2.636, 14.05], [-1.183, 4.939, 14.565], [0.729, 2.334, 14.583], [-3.814, 2.995, 14.67], [-3.235, 7.706, 14.732], [1.506, 7.089, 14.774], [1.181, 4.659, 16.325], [-3.551, 5.382, 16.393], [-0.866, 7.394, 16.405], [-6.246, 3.329, 16.41], [-1.512, 2.654, 16.439], [-1.164, 5.032, 17.952], [0.862, 2.325, 17.955], [-3.215, 7.731, 17.967], [-3.9, 3.014, 17.98], [1.515, 7.037, 17.977], [-6.253, 3.341, 19.627], [-1.502, 2.659, 19.617], [-3.537, 5.368, 19.619], [1.195, 4.689, 19.603], [-0.827, 7.41, 19.625], [-3.866, 3.007, 21.242], [0.872, 2.318, 21.241], [-1.155, 5.033, 21.215], [-3.187, 7.758, 21.224], [1.547, 7.081, 21.246]]}, "structure_relaxed_in_r2scan": {"lattice_angstrom": [[3.384, 6.769, 0.0], [-6.769, 3.384, 0.0], [-2.483, -0.146, 37.51]], "species": ["Nb", "Nb", "Nb", "Nb", "Nb", "Nb", "Nb", "Nb", "Nb", "Nb", "Nb", "Nb", "Nb", "Nb", "Nb", "B", "B", "B", "B", "Nb", "As", "Nb", "As", "As", "As", "As", "B", "B", "B", "B", "B", "As", "As", "As", "As", "As", "B", "B", "B", "B", "B", "As", "As", "As", "As", "As", "B", "B", "B", "B", "B", "As", "As", "As", "As", "As", "B", "B", "B", "B", "B", "As", "As", "As", "As", "As", "B", "B", "B", "B", "B", "As", "As", "As", "As", "As", "B", "B", "B", "B", "B", "As", "As", "As", "As", "As", "B", "B", "B", "B", "B", "As", "As", "As", "As", "As", "B", "B", "B", "B", "B", "As", "As", "As", "As", "As", "B", "B", "Nb", "Nb", "B", "B", "As", "As", "As", "As", "B", "Nb", "Nb", "Nb", "Nb", "Nb", "Nb", "Nb", "Nb", "Nb", "Nb", "Nb", "Nb", "Nb", "Nb", "Nb", "Nb", "Nb", "Nb", "Nb", "Nb", "Nb", "Nb", "Nb", "Nb", "Nb"], "cartesian_positions_angstrom": [[-1.031, 5.512, -14.784], [-3.003, 8.252, -14.822], [-1.672, 0.857, -14.777], [1.012, 2.821, -14.748], [-3.704, 3.52, -14.714], [1.407, 5.193, -13.348], [-0.631, 7.929, -13.242], [-3.413, 5.861, -13.179], [-6.084, 3.864, -13.157], [-1.344, 3.141, -13.05], [-0.955, 5.585, -11.634], [-1.685, 0.739, -11.538], [-3.01, 8.24, -11.481], [-3.796, 3.515, -11.34], [1.06, 2.925, -11.359], [1.459, 5.238, -11.132], [-0.722, 7.837, -10.966], [-6.118, 3.863, -10.854], [-3.248, 5.943, -10.877], [-1.548, 3.614, -9.563], [0.516, 5.112, -9.356], [-1.68, 6.617, -9.199], [0.03, 1.572, -9.142], [-3.407, 1.793, -9.081], [-3.719, 5.025, -9.075], [-3.268, 8.638, -8.921], [-1.703, 1.64, -7.896], [1.824, 5.08, -7.801], [-5.216, 5.064, -7.746], [-1.641, 8.564, -7.739], [-1.904, 5.004, -7.723], [1.695, 6.766, -6.619], [1.677, 3.392, -6.61], [-1.703, 3.343, -6.581], [-5.074, 3.408, -6.526], [-1.686, 6.758, -6.534], [0.023, 6.758, -5.389], [-3.392, 3.379, -5.358], [-3.412, 6.77, -5.386], [-6.786, 3.391, -5.38], [0.009, 3.396, -5.395], [-3.383, 1.682, -4.182], [-3.376, 5.08, -4.182], [-3.396, 8.465, -4.187], [-0.001, 1.698, -4.191], [0.005, 5.075, -4.186], [1.692, 5.077, -2.992], [-1.692, 1.692, -2.992], [-1.692, 5.077, -2.992], [-1.692, 8.461, -2.992], [-5.077, 5.077, -2.992], [1.692, 6.769, -1.795], [-1.692, 3.384, -1.795], [-1.692, 6.769, -1.795], [-5.077, 3.384, -1.795], [1.692, 3.384, -1.795], [-3.384, 6.769, -0.598], [-6.769, 3.384, -0.598], [0.0, 3.384, -0.598], [0.0, 6.769, -0.598], [-3.384, 3.384, -0.598], [-3.384, 8.461, 0.598], [0.0, 1.692, 0.598], [0.0, 5.077, 0.598], [-3.384, 1.692, 0.598], [-3.384, 5.077, 0.598], [-1.692, 5.077, 1.795], [-1.692, 8.461, 1.795], [-5.077, 5.077, 1.795], [1.692, 5.077, 1.795], [-1.692, 1.692, 1.795], [-1.692, 6.769, 2.992], [-5.077, 3.384, 2.992], [-5.077, 6.769, 2.992], [1.692, 6.769, 2.992], [-1.692, 3.384, 2.992], [-0.003, 3.39, 4.191], [0.001, 6.771, 4.18], [-3.385, 3.381, 4.19], [-3.387, 6.76, 4.181], [-3.384, 10.158, 4.181], [-0.006, 5.09, 5.382], [-3.379, 1.682, 5.384], [-3.381, 5.071, 5.392], [-3.387, 8.457, 5.355], [-0.006, 1.694, 5.389], [-1.705, 8.426, 6.54], [1.698, 5.103, 6.546], [-5.08, 5.079, 6.578], [-1.694, 1.698, 6.602], [-1.692, 5.078, 6.6], [-5.077, 3.326, 7.71], [1.681, 3.436, 7.737], [1.695, 6.762, 7.79], [-1.721, 6.772, 7.802], [-1.669, 3.394, 7.815], [-3.416, 3.39, 8.929], [-6.721, 3.382, 8.938], [-0.019, 6.719, 8.97], [-3.454, 6.798, 8.987], [0.056, 3.427, 9.012], [-3.799, 5.083, 10.094], [0.382, 1.685, 10.115], [-3.277, 1.66, 10.162], [-3.451, 8.496, 10.239], [-0.128, 5.095, 10.298], [-1.635, 8.658, 11.152], [1.597, 5.647, 11.393], [-2.445, 3.837, 11.999], [-1.29, 1.356, 12.144], [-4.652, 2.474, 12.616], [-0.465, 3.432, 12.914], [1.257, 4.737, 13.329], [-0.7, 7.419, 13.539], [-3.513, 5.476, 13.623], [-6.279, 3.408, 13.578], [-1.506, 2.698, 14.069], [-1.121, 5.004, 14.607], [0.808, 2.39, 14.594], [-3.769, 3.066, 14.653], [-3.174, 7.802, 14.717], [1.571, 7.176, 14.802], [1.252, 4.714, 16.326], [-3.479, 5.425, 16.387], [-0.802, 7.466, 16.388], [-6.177, 3.381, 16.382], [-1.453, 2.715, 16.452], [-1.103, 5.086, 17.957], [0.924, 2.364, 17.948], [-3.16, 7.791, 17.959], [-3.846, 3.063, 17.974], [1.565, 7.088, 17.985], [-6.208, 3.387, 19.583], [-1.464, 2.703, 19.576], [-3.51, 5.409, 19.568], [1.238, 4.743, 19.525], [-0.792, 7.466, 19.581], [-3.835, 3.043, 21.203], [0.91, 2.356, 21.149], [-1.12, 5.059, 21.1], [-3.167, 7.798, 21.125], [1.577, 7.107, 21.166]]}}, {"contact_face": "(100)", "contact_strains_percent": [2.5, 2.5], "area_angstrom2": 45.8, "formula": "As32B32Nb32", "electron_barrier_eV": 0.5, "hole_barrier_eV": 1.26, "interface_energy_J_per_m2": 0.26, "rough_electron_barriers_at_the_semiconductors_upper_and_lower_faces_from_the_field_in_its_middle_eV": [0.36, 0.65], "k_mesh": [4, 4, 1], "largest_force_eV_per_angstrom": 0.091, "relaxation_settled": true, "thickest_mixed_layer_angstrom": 0.0, "contact_atoms": 32, "contact_atoms_over_3.6_angstrom_from_the_semiconductors": 16, "structure_from_the_learned_potential": {"lattice_angstrom": [[6.769, 0.0, 0.0], [0.0, 6.769, 0.0], [1.736, -3.28, 31.587]], "species": ["Nb", "Nb", "Nb", "Nb", "Nb", "Nb", "Nb", "Nb", "Nb", "Nb", "Nb", "Nb", "As", "As", "As", "As", "B", "B", "B", "B", "As", "As", "As", "As", "B", "B", "B", "B", "As", "As", "As", "As", "B", "B", "B", "B", "As", "As", "As", "As", "B", "B", "B", "B", "As", "As", "As", "As", "B", "B", "B", "B", "As", "As", "As", "As", "B", "B", "B", "B", "As", "As", "As", "As", "B", "B", "B", "B", "As", "As", "As", "As", "B", "B", "B", "B", "Nb", "Nb", "Nb", "Nb", "Nb", "Nb", "Nb", "Nb", "Nb", "Nb", "Nb", "Nb", "Nb", "Nb", "Nb", "Nb", "Nb", "Nb", "Nb", "Nb"], "cartesian_positions_angstrom": [[5.06, 3.289, -13.466], [5.06, 6.673, -13.466], [1.676, 6.673, -13.466], [1.675, 3.289, -13.466], [3.374, 4.984, -11.864], [6.758, 4.984, -11.864], [3.374, 1.599, -11.864], [6.758, 1.599, -11.864], [5.07, 3.277, -10.253], [5.07, 6.661, -10.253], [1.685, 3.277, -10.253], [1.685, 6.661, -10.253], [3.38, 4.986, -9.042], [6.764, 4.986, -9.042], [3.38, 1.601, -9.042], [6.764, 1.601, -9.042], [1.691, 1.694, -7.777], [1.691, 5.079, -7.777], [5.076, 5.079, -7.776], [5.076, 1.694, -7.777], [1.692, 0.001, -6.567], [1.692, 3.385, -6.567], [5.076, 3.385, -6.567], [5.077, 0.001, -6.567], [3.384, 3.386, -5.378], [3.385, 6.77, -5.378], [-0.0, 3.386, -5.378], [-0.0, 6.77, -5.378], [3.385, 5.078, -4.186], [3.385, 1.694, -4.186], [0.001, 5.078, -4.186], [0.001, 1.694, -4.186], [5.077, 1.692, -2.992], [5.077, 5.077, -2.992], [1.692, 1.692, -2.992], [1.692, 5.077, -2.992], [5.077, 3.384, -1.795], [5.077, 6.769, -1.795], [1.692, 3.384, -1.795], [1.692, 6.769, -1.795], [0.0, 6.769, -0.598], [0.0, 3.384, -0.598], [3.384, 6.769, -0.598], [3.384, 3.384, -0.598], [0.0, 1.692, 0.598], [0.0, 5.077, 0.598], [3.384, 1.692, 0.598], [3.384, 5.077, 0.598], [1.692, 5.077, 1.795], [1.692, 1.692, 1.795], [5.077, 5.077, 1.795], [5.077, 1.692, 1.795], [1.692, 6.769, 2.992], [1.692, 3.384, 2.992], [5.077, 6.769, 2.992], [5.077, 3.384, 2.992], [3.384, 3.384, 4.185], [3.384, 6.768, 4.185], [-0.0, 3.384, 4.185], [-0.0, 6.768, 4.185], [3.384, 5.076, 5.376], [3.384, 1.692, 5.376], [0.0, 5.076, 5.376], [0.0, 1.692, 5.376], [5.076, 5.076, 6.554], [1.692, 5.077, 6.554], [1.692, 1.692, 6.554], [5.076, 1.692, 6.555], [1.693, 3.384, 7.788], [5.078, 3.384, 7.788], [5.078, 6.768, 7.788], [1.693, -0.0, 7.788], [0.0, 3.381, 9.178], [3.385, 3.381, 9.178], [3.385, -0.003, 9.178], [0.0, 6.766, 9.178], [1.694, 1.686, 9.943], [1.694, 5.07, 9.942], [5.078, 1.686, 9.942], [5.078, 5.07, 9.943], [0.002, 3.382, 11.592], [3.387, 3.382, 11.592], [0.002, 6.766, 11.592], [3.387, 6.766, 11.592], [5.082, 1.691, 13.208], [5.082, 5.076, 13.208], [1.697, 1.691, 13.207], [1.697, 5.076, 13.207], [0.013, 3.387, 14.865], [0.013, 6.772, 14.865], [3.398, 3.387, 14.865], [3.398, 6.772, 14.865], [5.099, 5.084, 16.462], [5.099, 1.699, 16.462], [1.714, 5.084, 16.462], [1.714, 1.699, 16.462]]}, "structure_relaxed_in_r2scan": {"lattice_angstrom": [[6.769, 0.0, 0.0], [0.0, 6.769, 0.0], [1.664, -3.333, 31.421]], "species": ["Nb", "Nb", "Nb", "Nb", "Nb", "Nb", "Nb", "Nb", "Nb", "Nb", "Nb", "Nb", "As", "As", "As", "As", "B", "B", "B", "B", "As", "As", "As", "As", "B", "B", "B", "B", "As", "As", "As", "As", "B", "B", "B", "B", "As", "As", "As", "As", "B", "B", "B", "B", "As", "As", "As", "As", "B", "B", "B", "B", "As", "As", "As", "As", "B", "B", "B", "B", "As", "As", "As", "As", "B", "B", "B", "B", "As", "As", "As", "As", "B", "B", "B", "B", "Nb", "Nb", "Nb", "Nb", "Nb", "Nb", "Nb", "Nb", "Nb", "Nb", "Nb", "Nb", "Nb", "Nb", "Nb", "Nb", "Nb", "Nb", "Nb", "Nb"], "cartesian_positions_angstrom": [[5.072, 3.328, -13.495], [5.072, 6.713, -13.495], [1.688, 6.713, -13.495], [1.688, 3.328, -13.495], [3.376, 5.018, -11.916], [6.76, 5.018, -11.916], [3.376, 1.634, -11.916], [6.76, 1.634, -11.916], [5.067, 3.328, -10.36], [5.067, 6.713, -10.36], [1.682, 3.328, -10.361], [1.682, 6.713, -10.361], [3.379, 5.029, -9.07], [6.764, 5.029, -9.07], [3.379, 1.644, -9.071], [6.764, 1.644, -9.071], [1.689, 1.687, -7.806], [1.689, 5.071, -7.805], [5.074, 5.072, -7.806], [5.074, 1.687, -7.806], [1.692, -0.005, -6.594], [1.691, 3.379, -6.594], [5.076, 3.379, -6.595], [5.076, -0.005, -6.594], [3.384, 3.382, -5.39], [3.384, 6.767, -5.39], [-0.0, 3.382, -5.39], [-0.0, 6.767, -5.39], [3.384, 5.075, -4.192], [3.384, 1.691, -4.192], [-0.0, 5.075, -4.192], [-0.0, 1.691, -4.192], [5.077, 1.692, -2.992], [5.077, 5.077, -2.992], [1.692, 1.692, -2.992], [1.692, 5.077, -2.992], [5.077, 3.384, -1.795], [5.077, 6.769, -1.795], [1.692, 3.384, -1.795], [1.692, 6.769, -1.795], [0.0, 6.769, -0.598], [0.0, 3.384, -0.598], [3.384, 6.769, -0.598], [3.384, 3.384, -0.598], [0.0, 1.692, 0.598], [0.0, 5.077, 0.598], [3.384, 1.692, 0.598], [3.384, 5.077, 0.598], [1.692, 5.077, 1.795], [1.692, 1.692, 1.795], [5.077, 5.077, 1.795], [5.077, 1.692, 1.795], [1.692, 6.769, 2.992], [1.692, 3.384, 2.992], [5.077, 6.769, 2.992], [5.077, 3.384, 2.992], [3.385, 3.385, 4.19], [3.385, 6.769, 4.19], [0.001, 3.385, 4.19], [0.001, 6.769, 4.19], [3.387, 5.077, 5.391], [3.387, 1.693, 5.391], [0.003, 5.077, 5.391], [0.003, 1.693, 5.391], [5.08, 5.077, 6.582], [1.696, 5.077, 6.582], [1.696, 1.693, 6.582], [5.08, 1.693, 6.582], [1.698, 3.385, 7.805], [5.082, 3.385, 7.805], [5.082, 6.77, 7.805], [1.698, 0.0, 7.805], [0.007, 3.385, 9.196], [3.392, 3.385, 9.196], [3.392, 0.0, 9.196], [0.007, 6.769, 9.196], [1.703, 1.692, 9.983], [1.703, 5.077, 9.983], [5.087, 1.692, 9.983], [5.087, 5.077, 9.983], [0.01, 3.385, 11.606], [3.395, 3.385, 11.606], [0.01, 6.77, 11.606], [3.395, 6.77, 11.606], [5.087, 1.696, 13.174], [5.087, 5.081, 13.174], [1.703, 1.696, 13.174], [1.703, 5.081, 13.174], [0.0, 3.386, 14.788], [0.0, 6.77, 14.788], [3.385, 3.386, 14.788], [3.385, 6.77, 14.788], [5.06, 5.077, 16.315], [5.06, 1.692, 16.315], [1.676, 5.077, 16.315], [1.676, 1.692, 16.315]]}}], "notes_on_the_results": {"notes": ["at hole barriers under 0.23 eV the Fermi level is inside r²SCAN's own valence band, whose holes may hold the barrier up", "in 1 of its 2 cells the two crystals have mixed, so the interface isn't abrupt: the barrier there is that of the mixed layer found, and not of the contact's own crystal and face, and the interface energy includes the heat of that reaction, as far as this thin cell and short search let it go"]}, "run_times": ["structure search with the learned potential PET-MAD, 2 runs (96 to 142 atoms): 629 to 794 s each on 16 vCPUs (AMD EPYC).", "r²SCAN relaxation in our DFT code, 2 runs (96 to 142 atoms): 74 to 169 s each on 16 vCPUs (AMD EPYC).", "r²SCAN single point in our DFT code (142 atoms): 647 s on 16 vCPUs (AMD EPYC).", "r²SCAN single point in our DFT code (96 atoms): 62 s on 16 vCPUs (AMD EPYC)."]}